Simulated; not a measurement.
{"formula": "ScPtZnAl", "space_group": "F-43m", "property": "orbital make-up of the electronic states", "method": {"name": "r²SCAN, with Löwdin's projections of the states", "program": "our DFT code", "known_error": "In our tests on 61 crystals, our DFT code and VASP agreed within 0.05 eV on a centre and 1 point on a share nine times in ten, but another choice of orbitals often changes a share by 10 to 60% of itself, and typically moves a centre by 0.1 eV, or by 0.3 for an early metal's d and 0.7 for a metal's p."}, "notes": ["Our DFT code projects the states on free atoms' orbitals, made orthogonal by Löwdin's method, and our own script averages over energy, so counts and shares are approximate.", "A shell's centre is the mean energy of the middle 80% of its filled states, over all its element's atoms, and its marks are the means around their 10% and 90% points. Its count includes its share of the bonds, so a formally empty shell has one too.", "In our tests against measurement (in arXiv:1505.05245 and arXiv:2007.11150), r²SCAN put the d states of Zn and Cd 1.6 to 3.2 eV too high.", "Energies are from the Fermi level, and states are counted down to −12 eV, or −17 for Sc 3d, Zn 3d and Al 3p. A shell may have gaps between its marks, so its centre is a mean and needn't be a level. Weight in a distant band can pull a mark far out, and the centre too.", "Densities of states are of both spins, and are converged to about 5%, except beside narrow peaks and in dips. Those at the Fermi level are averaged over about 0.1 eV, so beside a steep edge they take in its tail.", "The rest of the states lies in shells that aren't named, such as most elements' outer s, or in no orbital, as between the atoms. Most metals' empty p shells aren't projected on, so their neighbours' counts and shares take in part of that weight.", "The d shell of Sc is wide enough to take in part of the neighbours' states, so its weight in the filled states and at the Fermi level can be too high.", "These states are calculated without spin–orbit coupling, which would split Pt 5d."], "values": {"filled_shells": {"Sc 3d": {"electrons_per_atom": 2.2, "centre_eV": -2.44, "lower_mark_eV": -6.1, "upper_mark_eV": -0.3}, "Pt 5d": {"electrons_per_atom": 9.0, "centre_eV": -3.84, "lower_mark_eV": -5.2, "upper_mark_eV": -2.2}, "Zn 3d": {"electrons_per_atom": 9.9, "centre_eV": -7.84, "lower_mark_eV": -8.1, "upper_mark_eV": -7.6}, "Al 3p": {"electrons_per_atom": 2.8, "centre_eV": -3.49, "lower_mark_eV": -7.0, "upper_mark_eV": -0.6}}, "states_at_the_fermi_level_per_eV_per_atom": 0.39, "mean_states_per_eV_per_atom_in_ranges_from_the_fermi_level": {"−1.5 to 0 eV": 0.46, "−0.3 to 0 eV": 0.47, "0 to 0.3 eV": 0.27, "0 to 1.5 eV": 0.28}, "shares_at_the_fermi_level_percent": {"Sc 3d": 46, "Al 3p": 22, "Pt 5d": 15, "Zn 3d": 1, "the rest": 16}, "states_at_the_fermi_level_per_eV_per_atom_of_its_element": {"Sc 3d": 0.72, "Pt 5d": 0.23, "Zn 3d": 0.016, "Al 3p": 0.35}}, "structure": {"cell": {"a": 6.337}, "sites": [["Sc", "4a", 0, 0, 0], ["Pt", "4c", 0.25, 0.25, 0.25], ["Zn", "4d", 0.75, 0.75, 0.75], ["Al", "4b", 0.5, 0.5, 0.5]], "relaxed_in": "r²SCAN", "starting_structure": "a calculated one from the Alexandria database"}, "ground_state": {"method": "r²SCAN", "program": "our DFT code", "energy_above_hull_meV_per_atom": 91, "magnetic_order": "none"}, "notes_on_the_results": {"notes": ["Within 1.5 eV of the Fermi level the density of states, per eV and atom and averaged over about 0.1 eV, is highest (0.50) at the lower end of that range. Within 1.5 eV of the Fermi level it is lowest (0.16) at +0.40 eV."]}, "run_times": {"this_property": ["Our DFT code, r²SCAN single point with density of states (4 atoms, 10×10×10 k-mesh, 18×18×18 k-mesh for the density of states): 25 s on 4 vCPUs (Intel Xeon)."]}}